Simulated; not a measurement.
{"formula": "Mg2InVN4", "space_group": "Pmn2_1", "property": "effective masses", "method": {"name": "r²SCAN without spin–orbit coupling or phonons, as the bare bands' conductivity masses, averaged over each edge's carriers at 300 K", "program": "The DFT code and BoltzTraP2 26.3.1"}, "notes": ["A carrier's mass is the harmonic mean over directions.", "The distance to the next band is the least at one k-point, among the states within 0.1 eV of the edge.", "Coordinates of k are in the reciprocal axes of the conventional cell.", "The remaining notes are on the crystal's structure and ground state.", "The gap in r²SCAN is typically 20 to 30% too narrow, by our tests."], "caution": "Some of these results are doubtful; see the notes after them.", "structure": {"cell": {"a": 6.659, "b": 5.797, "c": 5.313}, "sites": [["Mg", "4b", 0.2481, 0.1677, 0], ["In", "2a", 0, 0.3444, 0.4987], ["V", "2a", 0, 0.6735, 0.9933], ["N", "2a", 0, 0.3722, 0.0898], ["N", "2a", 0, 0.6846, 0.6562], ["N", "4b", 0.2236, 0.8234, 0.1064]], "relaxed_in": "r²SCAN", "starting_structure": "a calculated one from the Alexandria database"}, "values": {"electron_mass_mₑ": 3.4, "electron_masses_by_direction_mₑ": {"along a": 1.7, "along b": 6.5, "along c": 7.4}, "electron_density_of_states_mass_mₑ": 9.8, "effective_density_of_conduction_states_at_300_K_per_cm3": 7.7e+20, "conduction_bottom_at": "near k = (0, 0.5, 0.43)", "distance_to_the_next_conduction_band_eV": 0.0, "hole_mass_mₑ": 1.9, "hole_masses_by_direction_mₑ": {"along a": 1.1, "along c": 3.1, "along b": 3.4}, "hole_density_of_states_mass_mₑ": 2.9, "effective_density_of_valence_states_at_300_K_per_cm3": 1.3e+20, "valence_top_at": "zone-boundary point k = (0, 0.5, 0)", "distance_to_the_next_valence_band_eV": 0.24}, "ground_state": {"method": "r²SCAN", "program": "dft", "energy_above_hull_meV_per_atom": 10, "magnetic_order": "none"}, "notes_on_the_results": {"notes": ["HSE06 puts the conduction bottom near k = (0, 0.33, 0), so the electrons' masses may differ from these."], "on_the_method": {"known_error": "We have no test on bands as narrow as its electrons', whose masses depend strongly on the functional, and whose real carriers often hop as small polarons, while in our tests the holes' masses of nine semiconductors were 13% off HSE06's."}}, "run_times": {"this_property": ["r²SCAN single point with band energies, 3 runs (16 atoms, 48 k-points): from 16 s (bands at 38 k-points) to 22 s (bands at 1 k-point) on 4 vCPUs, summing to 58 s.", "r²SCAN single point with band energies, 4 runs (16 atoms, 48 k-points): from 16 s (bands at 286 k-points) to 23 s (bands at 320 k-points) on 16 vCPUs (AMD EPYC), summing to 72 s.", "BoltzTraP2, band interpolation and Boltzmann transport (16 atoms, 6 bands, 592 irreducible k-points): 23 s on 4 vCPUs (Intel Xeon).", "Together these used 25 vCPU-minutes."]}}